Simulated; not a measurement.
{"formula": "BaIr2Ge2", "space_group": "I4/mmm", "property": "orbital make-up of the electronic states", "method": {"name": "r²SCAN, with Löwdin's projections of the states", "program": "our DFT code", "known_error": "In our tests on 61 crystals, our DFT code and VASP agreed within 0.05 eV on a centre and 1 point on a share nine times in ten, but another choice of orbitals often changes a share by 10 to 60% of itself, and typically moves a centre by 0.1 eV, or by 0.3 for an early metal's d and 0.7 for a metal's p."}, "notes": ["Our DFT code projects the states on free atoms' orbitals, made orthogonal by Löwdin's method, and our own script averages over energy, so counts and shares are approximate.", "A shell's centre is the mean energy of the middle 80% of its filled states, over all its element's atoms, and its marks are the means around their 10% and 90% points. Its count includes its share of the bonds, so a formally empty shell has one too.", "Energies are from the Fermi level, and states are counted down to −12 eV, or −17 for Ba 5p, Ge 4s and Ge 4p. A shell may have gaps between its marks, so its centre is a mean and needn't be a level. Weight in a distant band can pull a mark far out, and the centre too.", "Densities of states are of both spins, and are converged to about 5%, except beside narrow peaks and in dips. Those at the Fermi level are averaged over about 0.1 eV, so beside a steep edge they take in its tail.", "The rest of the states lies in shells that aren't named, such as most elements' outer s, or in no orbital, as between the atoms. Most metals' empty p shells aren't projected on, so their neighbours' counts and shares take in part of that weight.", "The empty d shell of Ba is projected on for the shares, and not for the counts.", "The d shell of Ba is wide enough to take in part of the neighbours' states, so its weight at the Fermi level can be too high.", "These states are calculated without spin–orbit coupling, which would split Ba 5p and Ir 5d."], "values": {"filled_shells": {"Ba 5p": {"electrons_per_atom": 6.0, "centre_eV": -13.83, "lower_mark_eV": -14.2, "upper_mark_eV": -12.9}, "Ir 5d": {"electrons_per_atom": 8.1, "centre_eV": -3.11, "lower_mark_eV": -5.6, "upper_mark_eV": -1.3}, "Ge 4s": {"electrons_per_atom": 1.6, "centre_eV": -9.1, "lower_mark_eV": -10.7, "upper_mark_eV": -2.9}, "Ge 4p": {"electrons_per_atom": 3.0, "centre_eV": -3.71, "lower_mark_eV": -6.5, "upper_mark_eV": -1.1}}, "states_at_the_fermi_level_per_eV_per_atom": 0.2, "mean_states_per_eV_per_atom_in_ranges_from_the_fermi_level": {"−1.5 to 0 eV": 0.45, "−0.3 to 0 eV": 0.21, "0 to 0.3 eV": 0.23, "0 to 1.5 eV": 0.52}, "shares_at_the_fermi_level_percent": {"Ir 5d": 39, "Ge 4p": 32, "Ba 5d": 13, "Ge 4s": 8, "the rest": 9}, "states_at_the_fermi_level_per_eV_per_atom_of_its_element": {"Ba 5d": 0.13, "Ir 5d": 0.2, "Ge 4s": 0.04, "Ge 4p": 0.16}}, "structure": {"cell": {"a": 4.192, "c": 12.153}, "sites": [["Ba", "2a", 0, 0, 0], ["Ir", "4d", 0, 0.5, 0.25], ["Ge", "4e", 0, 0, 0.3541]], "relaxed_in": "r²SCAN", "starting_structure": "a calculated one from the Open Quantum Materials Database"}, "ground_state": {"method": "r²SCAN", "program": "our DFT code", "energy_above_hull_meV_per_atom": 0, "magnetic_order": "none"}, "notes_on_the_results": {"notes": ["Within 1.5 eV of the Fermi level the density of states, per eV and atom and averaged over about 0.1 eV, is highest (1.08) at the lower end of that range. Within 1.5 eV of the Fermi level it is lowest (0.20) at −0.05 eV."]}, "run_times": {"this_property": ["Our DFT code, r²SCAN single point with density of states, 2 runs (5 atoms, 9×9×9 k-mesh, 17×17×17 k-mesh for the density of states): 12 to 14 s each on 16 vCPUs (AMD EPYC).", "Of these, the runs added for the analysis of the shells (methods run: r²SCAN) used 3.2 vCPU-minutes.", "Of these, the runs added for the analysis of the Fermi level (methods run: r²SCAN) used 3.7 vCPU-minutes.", "A calculation may also rest on runs that weren't added for it."]}}